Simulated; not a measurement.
{"formula": "Cu3Au", "space_group": "Pm-3m", "property": "relaxed structure and ground state", "method": {"name": "vdW-DF-cx", "program": "VASP 6.6.1", "in_general": "The crystal is relaxed with density functional theory in VASP, a plane-wave PAW code, using vdW-DF-cx, a nonlocal van der Waals functional, with spin. DFT starts from a learned potential's guess (PET-MAD or PET-OMat) where that lies near the starting structure, and from the starting structure too where the guess goes far. A few collinear magnetic orders are tried wherever a moment survives, and the relaxation keeps the starting symmetry unless such an order lowers it. All this is at 0 K, for perfectly ordered crystals, without zero-point energy, spin–orbit coupling or a Hubbard U. VASP gives the energies, forces and stresses, and our own optimiser moves the atoms and the cell, with the stress corrected for the finite cutoff."}, "structure": {"cell": {"a": 3.728}, "sites": [["Cu", "3c", 0, 0.5, 0.5], ["Au", "1a", 0, 0, 0]], "relaxed_in": "vdW-DF-cx", "starting_structure": "a measured one from the Crystallography Open Database", "before_relaxation": {"space_group": "Pm-3m", "cell": {"a": 3.74}, "sites": [["Cu", "3c", 0, 0.5, 0.5], ["Au", "1a", 0, 0, 0]]}}, "values": {"volume_Å3_per_atom": 12.95, "density_g_per_cm3": 12.42, "formation_energy_eV_per_atom": -0.046, "band_gap_eV": 0.0, "magnetic_order": "none"}, "measured": ["Measured at an unlisted temperature: a = 3.740 Å (Crystal Structures, page 89, 1973; COD 9013496). The relaxed volume is 1.0% smaller."], "notes_on_the_results": {"notes": ["Relaxed Cu₃Au: space group Pm-3m, 4 atoms in the primitive cell, 12.95 Å³ per atom, 12.42 g/cm³", "Neighbours: Cu has 8 Cu at 2.64 Å and 4 Au at 2.64 Å [cuboctahedron]. Au has 12 Cu at 2.64 Å [cuboctahedron]. The shortest Au–Au distance is 3.73 Å.", "Formation energy: −0.046 eV per atom, from fcc Cu (space group Fm-3m) and fcc Au (space group Fm-3m).", "Magnetism: no moments. No lower state came from starting with parallel spins.", "Band gap (vdW-DF-cx): none, so it is a metal. The density of states at the Fermi level, averaged over about 0.1 eV, is 0.27 per eV per atom."]}, "run_times": {"this_calculation": ["VASP, vdW-DF-cx single point, 3 runs (4 atoms, light settings): from 13 s (500 k-points) to 32 s (500 k-points, spin-polarised) on 16 vCPUs (AMD EPYC), summing to 60 s.", "The learned potential PET-OMat, finite-difference Hessian to precondition DFT's relaxation, 2 runs (4 atoms): 11 to 17 s each on 4 vCPUs (AMD EPYC).", "VASP, vdW-DF-cx relaxation, 2 runs (4 atoms, 3 steps): 33 s (500 k-points) and 79 s (2,000 k-points) on 16 vCPUs (AMD EPYC).", "VASP, vdW-DF-cx single point with band energies (4 atoms, 864 k-points, bands at 85 k-points): 31 s on 16 vCPUs (Intel Xeon).", "Together these used 56 vCPU-minutes."]}}